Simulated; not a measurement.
{"formula": "BaPdO(AsO4)", "space_group": "C2/c", "property": "relaxed structure and formation energy", "method": {"name": "r²SCAN", "program": "dft", "known_error": "On oxides and halides in our tests, it missed measured formation enthalpies by 0.07 eV per atom and volumes by 1% on average. Its competing phases and elements may have used any of our builds. Put on one zero, their energies agreed within 0.13 meV per atom in nine of ten, but about one magnetic run in fifty ended in another state."}, "notes": ["A learned potential took the relaxation's first steps, and DFT finished it. No distortion of lower symmetry was looked for, except any that an order of spins or orbitals brings, so the crystal may be unstable against one.", "The hull is built from a list of measured and predicted phases of these elements, in the same method. Most of those were relaxed by a learned potential and then loosely by DFT, which in a few left the potential's cell as it was.", "In our tests the cohesive energies of 22 transition metals missed by 0.4 eV per atom on average, and a compound carries its elements' errors in proportion.", "A label such as O1 counts that element's sites, in the structure's order.", "Our list of phases has no other structure of this formula, so none was compared.", "r²SCAN can choose the wrong magnetic order, or give one to a crystal that really has none."], "caution": "Some of these results are doubtful; see the notes after them.", "values": {"formation_energy_eV_per_atom": -1.651, "energy_above_hull_meV_per_atom": 76, "cohesive_energy_eV_per_atom": 4.55, "band_gap_eV": 0.11, "gap_is_direct": false, "least_direct_gap_eV": 0.25, "density_g_per_cm3": 5.37, "volume_Å3_per_atom": 15.4, "magnetic_order": "antiferromagnetic", "kind_of_order_is_decided_in_this_method": true, "net_moment_μB_per_formula_unit": 0.0, "dimensions_of_bonding": 3, "is_polar": false, "nearest_neighbours_Å": {"As–O": 1.68, "Pd–O": 1.88, "Ba–O": 2.72}, "neighbours": {"Ba": "9 O at 2.72 to 3.07 Å", "Pd": "4 O (2 at 1.88 and 2 at 2.06 Å) [PdO₄ square]", "As": "4 O (2 at 1.68 and 2 at 1.72 Å) [AsO₄ tetrahedron]", "O1": "2 Pd at 1.88 Å (135° apart) and 1 Ba at 2.72 Å", "O2": "1 As at 1.72 Å, 1 Pd at 2.06 Å (As–O–Pd 118°) and 2 Ba at 2.81 and 3.07 Å", "O3": "1 As at 1.68 Å and 2 Ba at 2.76 and 2.82 Å"}, "shortest_distances_of_other_pairs_Å": {"Pd–Pd": 3.48, "Ba–Pd": 3.86}, "lowest_mixture_of_other_formulas": [{"formula": "Ba2As2O7", "space_group": "P-1", "share_of_atoms": 0.688, "formation_energy_eV_per_atom": -2.28, "structure_is_from": "the Materials Project"}, {"formula": "Pd2O3", "space_group": "Cmmm", "share_of_atoms": 0.312, "formation_energy_eV_per_atom": -0.51, "structure_is_from": "OQMD"}], "energy_above_that_mixture_meV_per_atom": 76}, "structure": {"cell": {"a": 7.563, "b": 9.65, "c": 6.957, "beta": 103.92}, "sites": [["Ba", "4e", 0, 0.357, 0.25], ["Pd", "4a", 0, 0, 0], ["As", "4e", 0, 0.7161, 0.25], ["O", "4e", 0, 0.0752, 0.25], ["O", "8f", 0.1215, 0.1802, 0.6257], ["O", "8f", 0.135, 0.3865, 0.9175]], "relaxed_in": "r²SCAN", "before_relaxation": {"source": "a calculated one from the Alexandria database", "space_group": "C2/c", "cell": {"a": 7.739, "b": 9.758, "c": 7.08, "beta": 103.78}, "sites": [["Ba", "4e", 0, 0.3569, 0.25], ["Pd", "4a", 0, 0, 0], ["As", "4e", 0, 0.7167, 0.25], ["O", "4e", 0, 0.0745, 0.25], ["O", "8f", 0.1229, 0.1792, 0.626], ["O", "8f", 0.1316, 0.3872, 0.919]]}}, "notes_on_the_results": {"notes": ["Through its 9 O, Ba shares edges with 4 Ba, 2 Pd and 3 As, and corners with 2 Pd and 2 As. Through its 4 O, Pd shares edges with 2 Ba, and corners with 2 Ba, 2 Pd (Pd–O–Pd 135°) and 2 As. Through its 4 O, As shares edges with 3 Ba, and corners with 2 Ba and 2 Pd.", "The formation energy is relative to bcc Ba, fcc Pd (ferromagnetic in r²SCAN, unlike the real metal; the moments lower that metal by about 10 meV per Pd atom), black As (not its usual form) and O₂ molecules.", "The band gap is indirect, from the zone-boundary point k = (0.5, 0.5, 0) to the zone-boundary point k = (0.5, 0.5, −0.5). The least direct gap lies at the zone-boundary point k = (0.5, 0.5, −0.5). Here k is in the reciprocal axes of the conventional cell.", "In r²SCAN, a gap as narrow as this crystal's is often half the real one, or less."]}, "run_times": {"relaxation_and_ground_state": ["The learned potential PET-MAD, first guess at the structure, which DFT may not use (16 atoms): 14 s on 4 vCPUs (AMD EPYC).", "r²SCAN single point, 2 runs (16 atoms): 19 s (45 k-points, spin-polarised) and 20 s (135 k-points, light settings) on 4 vCPUs (AMD EPYC).", "r²SCAN single point, 12 runs (spin-polarised): from 12 s (16 atoms, 144 k-points, light settings) to 50 s (64 atoms, 32 k-points, light settings) on 16 vCPUs (AMD EPYC), summing to 5.3 min.", "r²SCAN relaxation, 3 runs (16 atoms, spin-polarised): from 27 s (84 k-points, 6 steps) to 59 s (448 k-points, 5 steps) on 16 vCPUs (AMD EPYC), summing to 2.0 min.", "r²SCAN single point with band energies, 3 runs (16 atoms, 180 k-points, spin-polarised): from 25 s (bands at 30 k-points) to 42 s (bands at 294 k-points) on 16 vCPUs (AMD EPYC), summing to 1.7 min.", "Together these used 2.5 vCPU-hours."]}}